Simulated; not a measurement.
{"film": "amorphous In–Ga–Zn oxide (In:Ga:Zn = 10:1:1)", "defect": "one added H", "method": "Plane-wave PAW DFT in VASP 6.6.1, with the potentials In_d, Ga_d_GW, Zn, O and H, at 450 eV, in a periodic amorphous cell of about 72 metal atoms, made self-consistent at the one k-point (¼, ¼, ¼). Each run begins with a rough one in PBEsol, which in a charged cell gives a BRMIX warning, as it starts from neutral atoms. Every run is a single point at a structure that r²SCAN relaxed in our DFT code, in a cell that a learned potential had quenched. A defect's structure is a minimum from a search about one site. It needn't be the lowest there, nor its charge the stable one. The cell has one defect for about 100 O, and a uniform background cancels any charge. Its O are matched to the perfect film's by the least movement, which also names any vacant site, and a distance from the defect is from the nearest of that site and its H. r²SCAN and LAK are meta-GGAs, and HSE06 is a screened hybrid. A shift is a core electron's binding energy, as XPS sees it, less its element's mean in the perfect cell. An initial-state shift has no hole, and is that of the depth of r²SCAN's 1s level, for the metals too. A shift with the hole comes from the cost in total energy of taking an electron from one atom's O 1s, In 3d, Ga 2p or Zn 2p shell and out of the cell, while the valence electrons relax, without spin, and the atoms and the other core electrons are held. That cost less the 1s level's depth is set against its mean over eight O, or two atoms of that metal, drawn at random from the perfect cell, and the difference is added to the initial-state shift. A defect's cell is aligned with the perfect one on the levels of the half of the atoms that lie furthest from the defect. The atoms described are any hydroxyl's O, the nearest metal to any H on metal and, where electrons are trapped, the nearby metal or pair of metals whose spheres gain most s electrons in r²SCAN. Beside an H, those must also match the metals that hold the electrons in our DFT code. If that leaves no O or no metal, the most changed one is added, which is that within 4 Å whose 1s level the defect moves most, up or down. In, Ga and Zn count as bonded to O within 2.65, 2.35 and 2.5 Å, and to H within 2.45, 2.2 and 2.25, and H to O within 1.3.", "film's_making": "The film is modelled by 7 cubic, periodic and stoichiometric cells of 177 atoms, with no surface and no hydrogen of their own. A learned potential cooled each from a melt, at 30 K/ps from 1,900 to 700 K, at no pressure. Most compositions were cooled more slowly, but those like this one then tend to crystallise. 1 more of this film's cells was dropped for beginning to crystallise. r²SCAN relaxed the cells to zero pressure, though a cube keeps a shear stress of about 1 GPa, and aged them: it put a vacancy (neutral, and +2) or a proton at each O, or a hydride beside each metal atom, relaxed, undid that and relaxed again, and kept any form that was over 0.04 eV lower with no O–O or metal–metal bond. A wider search can still find lower ones. A sputtered or ALD film isn't made so, and its structure may differ.", "known_errors": "An initial-state shift can have the wrong sign beside a defect: in our first 450 or so defects, r²SCAN's hole added 0.4 to 1.0 eV at a hydroxyl, and took 0.3 to 1.0 eV from a metal with trapped electrons, 0.2 ± 0.1 from a hydride's metal and 0.1 ± 0.2 from an O beside a vacancy. Beside a charged defect that was alone, with no free carriers, the shifts would be roughly 0.2 eV higher for each positive charge and lower for each negative one, which can be 100% of them, and that isn't added. The few drawn atoms leave the zero of the shifts with a hole unsure by about 0.04 eV, or 8% of a shift of 0.5 eV. In five defects' cells, a cutoff of 600 eV or four k-points moved r²SCAN's shifts by at most 0.01 eV, or 2% of their mean size. Between gases, such shifts were within about 5% of those of PySCF with all electrons, though each metal had only two or three gases. No larger cell was tried, and no second code has repeated a film.", "lab_check": "Against hydroxyls' measured O 1s shifts in eight crystalline hydroxides and oxyhydroxides, r²SCAN's were 14% (0.16 eV) off on average, mostly too small, which passes our bar of 25%. LAK's and HSE06's were 12% off. In amorphous InGaZnO₄, ZnGa₂O₄ and ZnAl₂O₄, seven separations of O 1s from a metal's line, less the same in that metal's own oxide, were 92% (0.23 eV) off in r²SCAN, which misses that bar, though the sources themselves scatter by 0.1 to 0.3 eV. The shifts of metal–metal bonds in GaSe and InSe had the right sign and were 33% too small, but are too few for a test. No shift at a vacancy or a hydride was checked.", "series": "XPS shifts: added H atoms in amorphous In–Ga–Zn oxide (In:Ga:Zn = 10:1:1)", "cell": {"name": "cell 5, site 95", "atoms_with_no_defect": "In60 Ga6 Zn6 O105", "side_Å": 13.35, "film's_density_g/cm³": 6.57}, "charge": "+1", "hydrogen_is": "a hydroxyl", "atoms_within_4_Å_of_the_defect_or_described_below,_by_their_numbers_in_this_cell,_xyz_in_Å": "H 177: 0.00 0.00 0.00; O 171: -0.51 -0.16 -0.83; O 105: 1.24 0.86 1.14; O 98: -0.97 -0.64 2.36; In 25: 0.81 -0.77 -2.58; In 57: -1.41 1.59 -1.95; O 72: 1.99 -2.03 0.65; In 58: 1.97 2.12 -0.40; In 35: -2.07 -1.74 -1.20; O 95: 2.49 0.23 -1.65; In 30: -0.12 1.21 2.74; O 91: 0.22 2.71 -1.38; O 170: -0.76 -2.97 0.09; In 31: 0.24 -2.52 1.82; In 50: 3.01 -0.28 1.31; O 151: -0.41 0.56 -3.50; O 109: -2.92 0.02 -2.08; O 120: -0.72 -2.42 -2.71; O 79: -1.45 2.71 2.09; In 43: -3.02 -1.13 2.05; O 149: 1.84 -2.62 -2.35", "about_this_form": ["A wider search in r²SCAN has since found a lower form at this site and charge.", "The film doesn't go back once this defect is undone, so its changes include a lasting rearrangement."], "atoms": [{"line": "O 1s of atom 171", "is": "a hydroxyl's O", "neighbours_(and_how_many_O_each_metal_has)": "In at 2.25 Å (6 O), In at 2.27 Å (6 O), In at 2.28 Å (6 O); H at 0.983 Å", "from_the_defect_Å": 0.98, "in_the_perfect_film": "In at 2.11 Å (5 O), In at 2.20 Å (6 O), In at 2.24 Å (6 O), In at 2.27 Å (6 O)", "moved_from_there_Å": 0.17, "initial-state_shift_in_r²SCAN_eV": 0.51, "of_which_the_change_from_the_perfect_film_eV": 0.7, "shift_with_the_hole_eV": {"r²SCAN": 1.23, "LAK": 1.36, "HSE06": 1.21}}, {"line": "In 3d of atom 58", "is": "the most changed metal within 4 Å", "neighbours": "O at 2.09, 2.09, 2.12, 2.18, 2.32 and 2.35 Å; nearest metal Ga at 3.03 Å", "from_the_defect_Å": 2.92, "in_the_perfect_film": "O at 2.10, 2.11, 2.14, 2.18 and 2.28 Å; nearest metal Ga at 3.11 Å", "moved_from_there_Å": 0.35, "initial-state_shift_in_r²SCAN_eV": -0.28, "of_which_the_change_from_the_perfect_film_eV": -0.26, "shift_with_the_hole_eV": {"r²SCAN": -0.26, "LAK": -0.26, "HSE06": -0.27}}], "other_atoms_within_4_Å": {"columns": "the atom (and its neighbours), its distance from the defect in Å, its initial-state shift in r²SCAN, and the change in that from the perfect film, in eV", "rows": ["O 105 (In3, was In4) 1.89 -0.18 -0.48", "O 98 (In4) 2.63 0.05 -0.47", "In 25 (6 O) 2.81 -0.02 0.07", "In 57 (6 O) 2.89 -0.53 -0.07", "O 72 (In3, was In4) 2.92 -0.31 -0.38", "In 35 (6 O) 2.95 -0.03 0.12", "O 95 (In2Ga, was In3Ga) 2.99 0.46 -0.02", "In 30 (6 O) 2.99 -0.01 -0.17", "O 91 (In3) 3.05 -0.35 -0.06", "O 170 (In3Zn) 3.06 -0.22 -0.06", "In 31 (6 O, was 5 O) 3.12 0.15 0.19", "In 50 (5 O) 3.30 0.22 -0.18", "O 151 (In3) 3.57 -0.82 0.16", "O 109 (In4) 3.58 0.23 0.01", "O 120 (In4) 3.70 -0.21 0.07", "O 79 (In3) 3.72 -0.20 -0.07", "In 43 (5 O) 3.83 -0.17 -0.01", "O 149 (In4) 3.97 0.27 0.03"]}, "initial-state_shifts_in_r²SCAN_of_the_cell's_104_O_other_than_a_hydroxyl's": {"mean_change_from_the_perfect_film_of_the_11_within_4_Å_eV": -0.12, "greatest_eV": {"here": 0.76, "at_the_same_sites_in_the_perfect_film": 0.67}, "number_over_+0.8_eV": {"here": 0, "at_the_same_sites_in_the_perfect_film": 0}}, "rough_addition_to_the_shifts_beside_the_defect_if_it_were_alone,_with_no_background_or_free_carriers,_as_a_point_charge_in_the_film's_calculated_static_permittivity_eV": 0.17, "mean_seconds_for_one_hole_on_16_vCPUs,_with_the_last_two_starting_from_r²SCAN's_orbitals": {"the start in PBEsol": 339, "r²SCAN": 470, "LAK": 584, "HSE06": 2992}, "run_times": ["r²SCAN ground state, with core levels and field gradients, in VASP, 2 runs (177 to 178 atoms): 691 to 831 s each on 16 vCPUs (AMD EPYC).", "single points with a core hole in r²SCAN, then LAK, then HSE06, in VASP, 2 runs (178 atoms): 4,260 to 4,513 s each on 16 vCPUs (AMD EPYC, Intel Xeon).", "LAK ground state, with core levels and field gradients, in VASP (178 atoms): 963 s on 16 vCPUs (AMD EPYC).", "HSE06 ground state, with core levels and field gradients, in VASP (178 atoms): 3,578 s on 16 vCPUs (AMD EPYC)."]}